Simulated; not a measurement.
{"formula": "Rb2CrCl4", "space_group": "Cmce", "property": "refractive index and optical absorption", "method": {"name": "r²SCAN+U+rVV10 by independent particles, moved to HSE06's gap, without excitons, local fields, phonons or spin–orbit coupling", "program": "dft", "known_error": "We have no test on magnets, and in our tests on 54 other crystals with direct gaps over 1.2 eV, it missed the refractive index measured below the gap by 3% on average."}, "notes": ["The onsets share the error of HSE06's gap. In our tests on 44 magnetic insulators of 3d metals, HSE06 missed the measured gap, mostly an edge of absorption, by 0.7 eV on average, and was usually too wide.", "Coordinates of k are in the reciprocal axes of the conventional cell.", "The remaining notes are on the crystal's structure and ground state.", "In our tests on five chlorides and bromides, the gap in r²SCAN with a U was up to 1.5 eV too narrow.", "r²SCAN+U+rVV10 can choose the wrong magnetic order, or give one to a crystal that really has none."], "caution": "Some of these results are doubtful; see the notes after them.", "values": {"refractive_index_at_long_wavelengths": 1.76, "electronic_permittivity": 3.11, "refractive_index_at_589_nm": 1.88, "refractive_index_at_589_nm_by_polarisation": {"along a": 1.68, "along b": 1.98, "along c": 1.98}, "birefringence_at_long_wavelengths": 0.161, "birefringence_at_589_nm": 0.301, "abbe_number": 4.9, "onset_of_direct_absorption_at_1_per_μm_eV": 2.96, "onset_above_band_gap_eV": 0.08, "onset_of_direct_absorption_at_10_per_μm_eV": 2.96, "direct_absorption_at_589_nm_per_μm": 0, "efficiency_of_an_ideal_solar_cell_0.5_μm_thick_by_direct_absorption_percent": 4.9}, "structure": {"cell": {"a": 15.747, "b": 7.135, "c": 7.135}, "sites": [["Rb", "8d", 0.3603, 0, 0], ["Cr", "4a", 0, 0, 0], ["Cl", "8d", 0.1551, 0, 0], ["Cl", "8f", 0, 0.2365, 0.2365]], "relaxed_in": "r²SCAN+U+rVV10 (U = 1 eV on Cr)", "starting_structure": "a calculated one from the Alexandria database"}, "ground_state": {"method": "r²SCAN+U+rVV10", "program": "dft", "energy_above_hull_meV_per_atom": 0, "magnetic_order": "ferromagnetic", "kind_of_order_is_decided_in_this_method": false}, "notes_on_the_results": {"notes": ["Every transition is moved up by 1.62 eV, which makes the least direct gap 2.96 eV, as in HSE06. The band gap in HSE06 is 2.88 eV, and without phonons nothing is absorbed between the two.", "The transition across r²SCAN+U+rVV10's least direct gap, at a point near k = (1, 0.38, 0), is weak: its Kane energy 2|p|²/m is 0.46 eV, as a mean over polarisations (0.00 along a, 0.00 along b and 1.4 along c). No transition at that point up to 3.0 eV higher has a mean Kane energy of 1 eV. But absorption is strong just above that gap, so the transition across the least direct gap doesn't describe the edge.", "Some polarisation reaches 1 per μm at 2.96 eV, and at 4.22 eV all of them do, a spread of 1.26 eV. By axis, it is first reached at 4.22 eV along a, 2.96 eV along b and 2.96 eV along c. In between, the strongest absorption falls back to 1.1 per μm, at 4.14 eV.", "Up to 10 eV, the mean ε₂, smoothed by 0.1 eV, has peaks of 4.9 at 3.1 eV, 0.51 at 6.3 eV, 0.99 at 7.0 eV and 3.1 at 8.2 eV.", "Sunlight (AM1.5G) offers 2.6 mA/cm² above the band gap of 2.88 eV, of which a film 500 nm thick on a mirror, with no reflection at its front, absorbs 2.1 by direct transitions. With only the radiative loss of a perfect absorber with that gap, a film's efficiency would be 4.9%. That is as uncertain as the absorption near the edge.", "The shift exceeds the gap that it corrects, so the strength of the absorption near the edge is uncertain. Where that absorption is strong, the index is uncertain too, even at long wavelengths. In a magnet one shift for all transitions is crude, and those within an ion's own shell, which colour many such crystals, are missing.", "The remaining notes are on the crystal's structure and ground state.", "The magnetic order is undecided, since the lowest states are too close to rank with confidence."]}, "run_times": {"this_property": ["HSE06 single point with band energies (14 atoms, 3×3×3 k-mesh, bands at 11 k-points, spin-polarised): 69 s on 16 vCPUs (Intel Xeon).", "r²SCAN+U+rVV10 single point with independent-particle optics (14 atoms, 120 k-points, 60-point k-mesh for the optics, 145 bands, k·p interpolation between the k-points, spin-polarised): 63 s on 16 vCPUs (Intel Xeon).", "r²SCAN+U+rVV10 single point with independent-particle optics (14 atoms, 120 k-points, 1 k-point for the optics, 33 empty bands, spin-polarised): 47 s on 16 vCPUs (Intel Xeon).", "Together these used 48 vCPU-minutes."]}}